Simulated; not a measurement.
{"material": "amorphous SiO₂/largely crystalline HfO₂ with an oxide layer of 75% Sc and 25% P", "family": "dipole layers between amorphous silica and largely crystalline hafnia", "design": {"dopant": "P", "codopant": "Sc", "share": 75}, "added_cations_1e14_per_cm2": {"P": 1.81, "Sc": 5.44}, "method": "Learned potentials made this structure. NEP89 quenched the two films, and PET-MAD relaxed them, and then, with every mass set to 25 u, melted the middle of the stack at 5000 K, held it at 3200 K for 4.5 ps, cooled it to 1400 K in 9 ps and then to 100 K, and relaxed it. r²SCAN at 500 eV (PAW, Γ point, dipole correction) then relaxed it for up to 12 steps, towards 0.12 eV/Å. Atoms tagged 0 stayed where the potentials put them, and those tagged 2 moved as one body. The undoped stacks' and crystalline oxides' values were calculated beforehand in the DFT code, with the same PAW files. A threshold shift is the vacuum step of a blank, which is the same stack with a layer of HfO₂, less this stack's. In trials with P alone, no chain of bonds joined the silica to the hafnia in 3 of 16 cells. The shift of such a cell is that of two separate faces with the oxide between them, and not of a bonded gate stack.", "check_against_measurements": "This method missed its check: for six elements, differences between mean shifts were 0.32 V off, where 0.25 was allowed and predicting no change gives 0.44. That supports a large change's direction, and not its size. The other quantities are unchecked. No measured shift was compared for P. Measured with Sc alone, in other stacks: −0.05 V for a whole film of its oxide, with fixed charge taken out (Adachi et al., ECS Transactions 11(4), 157, 2007).", "limits": "There is no silicon channel, gate metal or fixed charge, and the layer was put at the interface by hand. The potentials have no explicit long-range electrostatics. PET-MAD's energies favour large dipoles more than r²SCAN's do, so it probably exaggerates differences between layers. The slab's free faces can set its gap. The melt's height is fixed by an assumed volume for each oxide, which the added thickness mostly repeats.", "note": "This is one small glass. Its step scatters from glass to glass by 0.6 to 1.2 V, depending on the layer, so only the mean of many is a prediction. A state's shares are as the DFT code divides it among the atoms, and another division would give other shares.", "zero_of_the_shifts": "The blank only adds HfO₂ to HfO₂, which should shift nothing, yet its vacuum step lies 0.26 ± 0.05 V from that of the stack with no layer, for an unknown cause. So the zero of these shifts is unsure by about that much, and those from the blank were mostly more negative than the measured ones. This layer's mean shift is negative from the blank and positive from the stack with no layer, so the calculation doesn't show which way it moves a threshold.", "threshold_shift_of_all_cells_V": {"mean": -0.219, "standard_error": 0.077, "cells": 128, "mean_from_the_stack_with_no_layer": 0.046}, "r2SCAN": {"vacuum_step_hafnia_less_silica_eV": -2.267, "slab_gap_eV": 3.805, "highest_filled_state_shares": {"Si": 0.02, "O": 0.94, "Hf": 0.0, "Sc": 0.04, "P": 0.0}, "lowest_empty_state_shares": {"Si": 0.0, "O": 0.36, "Hf": 0.53, "Sc": 0.1, "P": 0.0}, "threshold_shift_V": 0.435, "largest_force_left_eV_per_angstrom": 0.674, "dopants": {"P": {"effective_coordination_number": 3.93, "oxygen_bond_angstrom": 1.53, "share_of_its_oxygens_on_Si": 0.12, "share_of_its_oxygens_on_Hf": 0.5}, "Sc": {"effective_coordination_number": 4.15, "oxygen_bond_angstrom": 2.021, "share_of_its_oxygens_on_Si": 0.5, "share_of_its_oxygens_on_Hf": 0.36}}, "Si_O_Si_bridges": 42, "oxygens_on_one_Si": 12, "O_O_bonds": 0}, "structure_from_the_learned_potentials": {"cell_angstrom": [10.5, 10.5, 29.0], "elements": "Si O O O O Si O Si O O O O O O O O Si O O O O Si Si O Si Si Si Si O O O O O O O O O Si O O O Si Si O O O Si O Si Si Si Si O O Si O O O O O O O Si Si O O Si Si O Si O O Hf O O O Hf O O Hf O Hf Hf Hf O O O Hf Hf Hf O O O O O O O O O O O Hf O Hf Hf O O O Hf Hf O Hf O Hf O O O O O Hf Hf O O O O O Hf O O O O Hf Hf O Hf O O O O O O O Hf Hf O O O Sc O Sc O O P Sc Sc Sc O O O O O O O P O Sc", "tags": "1111100110011010000000000111011101111111110010011001101101101011000000012121111111212112121212121221222211211111112122222122211122122111222212221111111111111111111111", "positions_angstrom": [[1.337, 9.542, 11.238], [6.145, 3.905, 11.472], [0.463, 5.43, 15.851], [1.336, 8.067, 10.576], [4.158, 0.125, 10.342], [8.188, 0.898, 6.756], [1.486, 5.811, 5.107], [3.885, 0.147, 11.966], [0.13, 6.235, 11.929], [5.612, 6.841, 7.103], [10.018, 4.666, 8.366], [8.192, 3.306, 9.887], [9.466, 4.629, 13.538], [2.063, 1.444, 7.727], [1.548, 0.015, 9.97], [3.98, 1.221, 5.778], [5.26, 0.381, 6.349], [0.76, 6.857, 7.422], [5.217, 0.581, 7.949], [10.128, 4.132, 5.86], [8.543, 2.496, 7.082], [6.962, 6.324, 7.902], [1.515, 7.2, 6.016], [6.756, 0.891, 5.943], [4.861, 9.972, 9.057], [1.395, 6.544, 11.003], [9.327, 2.244, 10.4], [5.004, 1.01, 16.977], [9.312, 0.175, 5.781], [3.439, 1.588, 12.504], [8.224, 5.52, 11.3], [2.7, 6.048, 11.828], [3.102, 7.544, 6.229], [10.474, 9.903, 12.023], [5.677, 2.478, 13.869], [2.564, 9.42, 16.441], [6.24, 9.369, 9.639], [10.455, 3.325, 13.165], [2.602, 9.64, 12.208], [10.312, 1.713, 9.199], [6.61, 5.424, 9.251], [5.718, 3.865, 13.054], [1.259, 4.335, 5.82], [4.125, 8.691, 8.364], [1.517, 5.628, 9.7], [7.865, 5.227, 7.036], [2.407, 1.551, 6.096], [8.643, 9.05, 10.437], [9.17, 5.938, 12.526], [0.943, 5.465, 8.243], [9.067, 4.085, 7.115], [7.728, 9.153, 9.096], [8.067, 9.964, 13.1], [0.387, 9.993, 7.646], [8.875, 10.065, 11.72], [10.079, 2.398, 14.421], [1.448, 0.438, 5.4], [8.535, 1.018, 11.067], [4.059, 4.227, 13.176], [7.754, 7.709, 8.334], [10.175, 2.911, 11.63], [8.077, 10.421, 8.101], [7.266, 4.532, 10.458], [2.653, 4.996, 13.024], [0.643, 8.482, 5.463], [5.111, 9.277, 6.024], [0.287, 9.986, 6.022], [4.492, 8.036, 6.908], [2.027, 2.975, 5.363], [0.948, 0.635, 8.647], [1.867, 4.512, 7.323], [1.531, 3.82, 13.122], [8.598, 9.695, 22.355], [9.025, 0.894, 18.138], [4.717, 9.688, 23.841], [6.282, 2.654, 20.0], [10.195, 0.968, 19.792], [9.152, 4.475, 18.147], [6.593, 4.434, 18.237], [2.44, 6.247, 18.71], [6.339, 7.984, 17.825], [5.183, 7.997, 19.781], [0.763, 0.934, 23.452], [2.449, 9.596, 18.632], [7.483, 0.946, 22.072], [8.902, 6.196, 20.119], [8.272, 2.729, 16.398], [6.015, 0.941, 23.465], [7.721, 6.209, 18.335], [3.355, 6.179, 22.361], [3.685, 9.658, 20.294], [1.908, 9.681, 23.879], [6.249, 6.286, 19.857], [4.717, 6.183, 23.843], [3.733, 6.253, 20.281], [1.91, 6.179, 23.88], [2.41, 5.912, 14.342], [7.163, 6.195, 23.893], [1.912, 2.68, 23.879], [1.372, 4.548, 18.266], [4.767, 4.439, 21.878], [0.766, 7.932, 23.456], [4.764, 0.936, 21.88], [0.764, 4.432, 23.455], [2.641, 2.982, 18.083], [0.262, 10.312, 15.83], [4.72, 2.691, 23.834], [0.917, 6.165, 20.12], [7.761, 2.793, 18.391], [10.24, 7.945, 19.776], [0.967, 2.523, 19.526], [5.176, 0.97, 19.873], [3.852, 4.604, 18.332], [10.413, 4.406, 19.735], [10.01, 0.946, 21.868], [3.691, 2.564, 19.933], [10.015, 7.94, 21.872], [4.768, 7.931, 21.883], [9.968, 9.695, 23.826], [6.014, 4.441, 23.467], [8.601, 6.195, 22.361], [2.458, 3.908, 15.92], [7.486, 7.943, 22.075], [7.163, 2.692, 23.887], [7.16, 9.693, 23.884], [8.928, 7.975, 18.204], [5.195, 4.46, 19.762], [6.291, 9.745, 19.724], [2.237, 0.931, 22.064], [9.969, 6.19, 23.834], [8.903, 9.679, 20.174], [8.599, 2.696, 22.357], [3.353, 9.682, 22.362], [0.93, 9.892, 19.894], [7.745, 9.623, 18.119], [1.27, 7.939, 18.422], [10.012, 4.443, 21.872], [2.241, 7.93, 22.071], [7.485, 4.448, 22.077], [2.237, 4.431, 22.066], [5.128, 10.366, 15.864], [9.971, 2.691, 23.828], [6.016, 7.939, 23.47], [3.353, 2.683, 22.357], [3.808, 7.986, 18.307], [5.12, 10.066, 12.813], [4.217, 2.337, 16.612], [9.227, 4.407, 15.841], [8.558, 7.081, 13.429], [9.127, 0.999, 15.729], [2.718, 6.376, 16.628], [7.982, 5.911, 16.291], [1.704, 0.181, 16.081], [6.413, 9.876, 14.18], [7.113, 6.625, 14.648], [3.675, 2.352, 14.265], [5.719, 8.014, 14.877], [7.805, 10.06, 16.123], [1.705, 0.935, 17.507], [8.938, 2.727, 20.162], [4.113, 0.365, 18.207], [6.482, 5.023, 13.839], [6.367, 1.201, 17.888], [1.978, 5.362, 15.743], [2.339, 0.999, 15.014], [4.56, 8.425, 16.374]]}, "structure_after_r2SCAN": {"cell_angstrom": [10.5, 10.5, 29.0], "elements": "Si O O O O Si O Si O O O O O O O O Si O O O O Si Si O Si Si Si Si O O O O O O O O O Si O O O Si Si O O O Si O Si Si Si Si O O Si O O O O O O O Si Si O O Si Si O Si O O Hf O O O Hf O O Hf O Hf Hf Hf O O O Hf Hf Hf O O O O O O O O O O O Hf O Hf Hf O O O Hf Hf O Hf O Hf O O O O O Hf Hf O O O O O Hf O O O O Hf Hf O Hf O O O O O O O Hf Hf O O O Sc O Sc O O P Sc Sc Sc O O O O O O O P O Sc", "tags": "1111100110011010000000000111011101111111110010011001101101101011000000012121111111212112121212121221222211211111112122222122211122122111222212221111111111111111111111", "positions_angstrom": [[1.486, 9.542, 11.258], [6.404, 4.065, 11.573], [0.774, 5.943, 15.724], [1.761, 8.105, 10.56], [4.131, 0.127, 10.314], [8.188, 0.898, 6.756], [1.486, 5.811, 5.107], [3.992, 0.247, 11.932], [0.454, 6.37, 11.93], [5.612, 6.841, 7.103], [10.018, 4.666, 8.366], [8.264, 3.299, 9.885], [9.831, 4.669, 13.445], [2.063, 1.444, 7.727], [1.507, 0.072, 10.017], [3.98, 1.221, 5.778], [5.26, 0.381, 6.349], [0.76, 6.857, 7.422], [5.217, 0.581, 7.949], [10.128, 4.132, 5.86], [8.543, 2.496, 7.082], [6.962, 6.324, 7.902], [1.515, 7.2, 6.016], [6.756, 0.891, 5.943], [4.861, 9.972, 9.057], [1.701, 6.569, 10.943], [9.504, 2.332, 10.336], [5.313, 1.453, 16.794], [9.312, 0.175, 5.781], [3.67, 1.745, 12.385], [8.542, 5.565, 11.212], [3.03, 5.954, 11.658], [3.102, 7.544, 6.229], [10.589, 9.664, 12.047], [6.037, 2.5, 13.843], [2.762, 9.798, 16.289], [6.242, 9.376, 9.65], [10.766, 3.373, 12.922], [2.682, 9.817, 12.292], [10.328, 1.757, 9.063], [6.71, 5.464, 9.295], [6.067, 3.965, 13.153], [1.259, 4.335, 5.82], [4.125, 8.691, 8.364], [1.588, 5.644, 9.662], [7.865, 5.227, 7.036], [2.407, 1.551, 6.096], [8.683, 9.122, 10.394], [9.482, 5.978, 12.45], [0.943, 5.465, 8.243], [9.067, 4.085, 7.115], [7.725, 9.16, 9.084], [8.182, 9.967, 13.031], [0.387, 9.993, 7.646], [9.046, 10.062, 11.691], [10.306, 2.222, 13.904], [1.448, 0.438, 5.4], [8.901, 1.106, 11.185], [4.389, 4.316, 13.272], [7.754, 7.709, 8.334], [10.493, 3.171, 11.342], [8.077, 10.421, 8.101], [7.465, 4.603, 10.457], [2.975, 5.028, 12.945], [0.643, 8.482, 5.463], [5.111, 9.277, 6.024], [0.287, 9.986, 6.022], [4.492, 8.036, 6.908], [2.027, 2.975, 5.363], [0.948, 0.635, 8.647], [1.867, 4.512, 7.323], [1.846, 3.865, 13.055], [9.171, 10.14, 22.181], [9.355, 1.318, 18.034], [5.29, 10.133, 23.667], [6.819, 3.076, 19.826], [10.672, 1.402, 19.593], [9.609, 4.896, 17.963], [7.052, 4.859, 18.061], [2.917, 6.692, 18.552], [6.914, 8.348, 17.828], [5.688, 8.418, 19.566], [1.336, 1.378, 23.278], [2.909, 10.049, 18.509], [8.056, 1.391, 21.898], [9.434, 6.623, 19.964], [8.796, 3.147, 16.192], [6.587, 1.386, 23.291], [8.178, 6.649, 18.22], [3.928, 6.624, 22.187], [4.21, 10.044, 20.108], [2.481, 10.126, 23.705], [6.747, 6.675, 19.757], [5.29, 6.627, 23.669], [4.244, 6.738, 20.081], [2.482, 6.623, 23.706], [2.686, 6.11, 14.132], [7.735, 6.639, 23.719], [2.485, 3.124, 23.705], [1.813, 5.028, 18.117], [5.34, 4.883, 21.704], [1.338, 8.376, 23.282], [5.336, 1.381, 21.706], [1.337, 4.876, 23.281], [3.058, 3.435, 17.926], [0.418, 10.634, 15.846], [5.293, 3.135, 23.66], [1.439, 6.611, 19.979], [8.246, 3.21, 18.192], [10.736, 8.386, 19.61], [1.468, 2.968, 19.348], [5.662, 1.445, 19.685], [4.296, 5.027, 18.157], [10.883, 4.866, 19.564], [10.583, 1.39, 21.694], [4.218, 3.077, 19.85], [10.587, 8.385, 21.698], [5.34, 8.376, 21.709], [10.54, 10.14, 23.652], [6.587, 4.886, 23.293], [9.173, 6.639, 22.187], [2.666, 4.304, 15.865], [8.058, 8.388, 21.901], [7.736, 3.137, 23.713], [7.733, 10.137, 23.71], [9.455, 8.4, 18.026], [5.682, 4.869, 19.576], [6.771, 10.233, 19.49], [2.809, 1.376, 21.89], [10.542, 6.634, 23.66], [9.431, 10.096, 20.034], [9.171, 3.14, 22.182], [3.926, 10.127, 22.188], [1.432, 10.337, 19.781], [8.194, 9.985, 17.935], [1.771, 8.378, 18.293], [10.585, 4.888, 21.698], [2.814, 8.374, 21.897], [8.058, 4.893, 21.903], [2.81, 4.875, 21.892], [5.286, 10.735, 15.763], [10.544, 3.136, 23.654], [6.589, 8.383, 23.296], [3.926, 3.128, 22.183], [4.303, 8.438, 18.03], [5.224, 10.183, 12.774], [4.478, 2.741, 16.357], [9.517, 4.945, 15.682], [8.828, 7.084, 13.368], [9.356, 1.349, 15.428], [3.079, 6.794, 16.375], [8.302, 6.377, 16.161], [1.855, 0.539, 16.007], [6.587, 10.231, 14.126], [7.305, 6.909, 14.526], [3.97, 2.407, 14.147], [5.932, 8.326, 14.8], [8.017, 10.461, 15.957], [1.948, 1.287, 17.416], [9.468, 3.172, 19.986], [4.421, 0.97, 18.1], [6.824, 5.096, 13.984], [6.688, 1.743, 17.631], [2.259, 5.745, 15.578], [2.412, 1.362, 14.906], [4.507, 8.726, 16.016]]}, "run_times": ["melt and quench of 2 cells with the learned potential PET-MAD, 64 runs (166 atoms): 2,189 to 5,757 s each on 4 vCPUs (AMD EPYC, Intel Xeon).", "r²SCAN relaxation, 128 runs (166 atoms): 149 to 872 s each on 16 vCPUs (AMD EPYC, Intel Xeon).", "HSE06 single point, 4 runs (166 atoms): 520 to 951 s each on 16 vCPUs (AMD EPYC, Intel Xeon)."]}